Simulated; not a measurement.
{"formula": "Sr2V2O7", "space_group": "C2/m", "property": "point defect", "of": {"defect": "interstitial Sr"}, "method": {"name": "r²SCAN supercell at one k-point, searched from several starting structures in PBEsol, corrected for its size, and set against HSE06's band edges", "program": "VASP 6.6.1, with our DFT code for the band edges and the permittivity, and pydefect 0.10.1 for the correction"}, "notes": ["Charges from +2 to 0 were calculated, in a supercell of 55 atoms whose images lie 9.7 Å apart. There, at one mean-value k-point, away from Γ, VASP relaxed six defect structures with PBEsol, and then, with r²SCAN, the best at each charge that the defect held. A relaxation stops, often at its first step in the second functional, once it is predicted to gain under 4 meV more in the first or 8 meV in the second, and that gain is counted. One that runs out of steps may have up to 50 meV left. The size correction (after Kumagai and Oba) uses a static permittivity of 7.9 to 9.2 by axis.", "Only its likeliest places were calculated, so a lower one may have been missed. Only the nearest neighbours are listed, so longer bonds may be left out.", "The remaining notes are on the crystal's structure and ground state.", "In our tests on thirteen oxides of pentavalent V, the gap in r²SCAN was from 13% narrower than the measured one to 30% wider, and more often wider."], "caution": "Some of these results are doubtful; see the notes after them.", "values": {"stable_charges": null, "transition_levels": null, "formation_energy_with_fermi_level_at_valence_band_top_eV": null, "formation_energy_with_fermi_level_in_mid_gap_eV": null}, "structure": {"cell": {"a": 7.604, "b": 9.711, "c": 4.994, "beta": 101.29}, "sites": [["Sr", "4g", 0, 0.3012, 0], ["V", "4i", 0.2186, 0, 0.4168], ["O", "2c", 0, 0, 0.5], ["O", "4i", 0.3717, 0, 0.7096], ["O", "8j", 0.2408, 0.143, 0.2331]], "relaxed_in": "r²SCAN", "starting_structure": "a calculated one from the Alexandria database"}, "ground_state": {"method": "r²SCAN", "program": "our DFT code", "energy_above_hull_meV_per_atom": 26, "magnetic_order": "none"}, "notes_on_the_results": {"notes": ["The band edges are HSE06's, by our DFT code, 4.9 eV apart. Aligned by the mean electrostatic potential, HSE06's valence-band top lies 0.70 eV below r²SCAN's, and its conduction-band bottom 0.53 eV above r²SCAN's, whose gap is 3.66 eV with the supercell's settings. Unless it is said below, a deep level stays put while those edges move, so its depth changes by that edge's shift.", "The defect's levels aren't settled, since at a charge of +2 and 0 the whole cell rearranged. Started from the same rearrangement, the perfect supercell gains nothing that matters in PBEsol, so the rearrangement is the defect's own, and reaches too far for this cell.", "The study goes on without counting those runs of the defect, so none of the numbers below is settled. That leaves no calculated state at a charge of 0, though one there may be stable. It may lie far lower, so any formation energy below may be far too high, and any charge beyond those that were calculated is a guess. As the Fermi level rises through the gap, the defect's charge goes from +2 to +1, then 0. (+2/+1) lies 3.54 eV above the valence-band top and 1.35 eV below the conduction-band bottom. (+1/0) isn't settled: at a charge of 0, a state that holds its electron may be missing. It isn't known whether the defect can turn negative.", "At a charge of +2, it has 7 O at 2.44 to 2.64 Å, and 2 Sr atoms have moved 1.2 to 1.3 Å away from it. At a charge of +1, with one unpaired electron and 83% of the atoms' spin on two V, it has 7 O at 2.47 to 2.65 Å, and 2 Sr atoms have moved 1.1 to 1.2 Å away from it.", "Formation energy, not settled: 1.93 eV with the Fermi level in mid-gap (−2.96 eV at the valence-band top and 5.22 eV or less at the conduction-band bottom), under the conditions of growth that favour the defect most, with a chemical potential, counted from the element at 0 K, of −6.07 eV for Sr, in equilibrium with solid Sr₃V₂O₈ from the Materials Project and solid Sr₂V₃O₉ from the Materials Project. Under the conditions that favour it least, it costs 0.52 eV more. Where the energy is below zero, the defect would form until it had moved the Fermi level.", "At a charge of +1 the defect can capture a hole from the valence-band top, which frees 3.54 eV. Its luminescence isn't settled, since its levels aren't, so these numbers are only for information. The atoms then move, by 1.8 amu^½ Å in mass-weighted distance, and give 0.71 eV to phonons, so the emission peaks at 2.83 eV. Of that relaxation, 0.32 eV is the correction for the cell's size, mostly for the ions' polarisation beyond it. The motion and its forces are only those within the cell. By the forces that set off that motion, the phonons' mean energy is 88 meV, and so the Huang–Rhys factor is 8.1. That makes the band 0.59 eV wide at half its height in the cold, and 0.61 eV at 300 K. The two states' parabolas cross 2.8 eV up, which is the classical barrier to capture without light. Any error in HSE06's gap passes into these energies.", "At a charge of +2 and 0 at least one starting structure didn't settle, or rearranged the whole cell, and is left out.", "These further numbers aren't settled. Another state at a charge of +2 isn't counted, since the whole cell rearranged. If it is counted, then by r²SCAN's own states, at +2 and +1, (+2/+1) lies 1.06 eV below the conduction-band bottom. The formation energy in mid-gap is then 1.64 eV, under the conditions of growth that favour the defect most.", "The remaining notes are on the crystal's structure and ground state.", "The crystal lies 26 meV per atom above another structure of this formula, in space group P4_1."], "on_the_method": {"known_error": "This sort of defect wasn't checked systematically, but donors' levels deeper than 0.1 eV were 0.4 eV from measured ones on average, and anion vacancies' 0.6 eV; formation energies were 0.5 eV off for Schottky and Frenkel pairs, nearly all in halides, and a like calculation of neutral oxygen vacancies was 0.8 eV off."}}, "run_times": {"this_property": ["Our DFT code, r²SCAN single point (11 atoms, 48 k-points): 9 s on 4 vCPUs (AMD EPYC).", "Our DFT code, HSE06 single point with band energies (11 atoms, 36 k-points, bands at 4 k-points): 41 s on 16 vCPUs (AMD EPYC).", "Our DFT code, r²SCAN single point with band energies (11 atoms, 135 k-points, bands at 4 k-points): 10 s on 4 vCPUs (AMD EPYC).", "Our DFT code, r²SCAN DFPT Γ-point phonons, permittivity and Born charges with their ground state (11 atoms, 48 k-points, further k-points of its own for the field's response): 23 s on 16 vCPUs (AMD EPYC).", "pydefect, finite-size charge corrections, 9 runs: 2 s each on 4 vCPUs (Intel Xeon), summing to 18 s.", "Its runs, timed or not, include those on the perfect crystal, and any on an element, but not those behind its hull of competing phases."]}}